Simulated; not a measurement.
{"formula": "GdYCu2O2Te2", "space_group": "P4mm", "property": "magnetic ground state among collinear orders", "method": {"name": "r²SCAN", "program": "dft", "known_error": "On compounds whose moments are Gd's in our tests, it told rightly whether a magnet has a net moment or is an antiferromagnet in 74 of 88, and gave a net moment to 14 of the 68 antiferromagnets. Its competing phases and elements may have used any of our builds. Put on one zero, their energies agreed within 0.13 meV per atom in nine of ten, but about one magnetic run in fifty ended in another state."}, "notes": ["The moments are spins alone, and a site's is that within a sphere whose radius is about 0.4 of its atom's shortest bond.", "The values with spin–orbit coupling rest on a further run, with no atom moved and the spins started along c. All the others leave it out.", "The gap in r²SCAN is typically 20 to 30% too narrow, by our tests.", "With spin–orbit coupling a gap in r²SCAN is usually too narrow, so it needn't be nearer the real one than the gap without."], "caution": "Some of these results are doubtful; see the notes after them.", "structure": {"cell": {"a": 4.002, "c": 9.385}, "sites": [["Gd", "1a", 0, 0, 0], ["Y", "1b", 0.5, 0.5, 0.2319], ["Cu", "2c", 0.5, 0, 0.6176], ["O", "2c", 0.5, 0, 0.1196], ["Te", "1a", 0, 0, 0.4328], ["Te", "1b", 0.5, 0.5, 0.802]], "relaxed_in": "r²SCAN", "starting_structure": "a calculated one from the Open Quantum Materials Database"}, "values": {"magnetic_order": "antiferromagnetic", "kind_of_order_is_decided_in_this_method": true, "net_moment_μB_per_formula_unit": 0.0, "site_moments_μB": {"Gd": [6.85, -6.85]}, "with_spin_orbit": {"sizes_of_spin_moments_μB": {"Gd": 6.83}}, "without_it_on_the_same_k_points": {"sizes_of_spin_moments_μB": {"Gd": 6.85}}, "list_of_orders": [{"order": "the ground state's order (spins opposed in all of the Gd–Gd pairs at 4.00 Å and none at 9.39 Å)", "energy_meV_per_magnetic_atom": -2.0}, {"order": "spins opposed in all of the Gd–Gd pairs at 4.00 Å and all at 9.39 Å", "energy_meV_per_magnetic_atom": -2.0}, {"order": "spins opposed in half of the Gd–Gd pairs at 4.00 Å and all at 9.39 Å", "energy_meV_per_magnetic_atom": -1.1}, {"order": "spins opposed in half of the Gd–Gd pairs at 4.00 Å and none at 9.39 Å", "energy_meV_per_magnetic_atom": -1.0}, {"order": "parallel spins", "energy_meV_per_magnetic_atom": 0}]}, "ground_state": {"method": "r²SCAN", "program": "dft", "energy_above_hull_meV_per_atom": 39}, "notes_on_the_results": {"notes": ["By their coarse meshes of k-points, the list's energies can be several meV off.", "Spins are opposed in all of the Gd–Gd pairs at 4.00 Å and in none at 5.66 Å. The spins form alternating (110) layers, 2.8 Å apart.", "This is the lowest state found from six collinear starts. The list's distances and energies, per Gd, are from rougher runs with fewer k-points, on the structure relaxed from parallel spins. With the full k-points, and relaxed only where that promised a gain, this state lies 2.0 meV per Gd below parallel spins. Relaxing this order promised next to no gain, so its structure is the one to which the parallel start relaxed. The list leaves out further states, from 0.0 up."]}}